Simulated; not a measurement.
{"material": "amorphous SiO₂/largely crystalline HfO₂ with an oxide layer of 75% Ge and 25% Sc", "family": "dipole layers between amorphous silica and largely crystalline hafnia", "design": {"dopant": "Ge", "codopant": "Sc", "share": 25}, "added_cations_1e14_per_cm2": {"Ge": 5.44, "Sc": 1.81}, "method": "Learned potentials made this structure. NEP89 quenched the two films, and PET-MAD relaxed them, and then, with every mass set to 25 u, melted the middle of the stack at 5000 K, held it at 3200 K for 4.5 ps, cooled it to 1400 K in 9 ps and then to 100 K, and relaxed it. r²SCAN at 500 eV (PAW, Γ point, dipole correction) then relaxed it for up to 12 steps, towards 0.12 eV/Å. Atoms tagged 0 stayed where the potentials put them, and those tagged 2 moved as one body. The undoped stacks' and crystalline oxides' values were calculated beforehand in the DFT code, with the same PAW files. A threshold shift is the vacuum step of a blank, which is the same stack with a layer of HfO₂, less this stack's.", "check_against_measurements": "This method missed its check: for six elements, differences between mean shifts were 0.32 V off, where 0.25 was allowed and predicting no change gives 0.44. That supports a large change's direction, and not its size. The other quantities are unchecked. No measured shift was compared for Ge. Measured with Sc alone, in other stacks: −0.05 V for a whole film of its oxide, with fixed charge taken out (Adachi et al., ECS Transactions 11(4), 157, 2007).", "limits": "There is no silicon channel, gate metal or fixed charge, and the layer was put at the interface by hand. The potentials have no explicit long-range electrostatics. PET-MAD's energies favour large dipoles more than r²SCAN's do, so it probably exaggerates differences between layers. The slab's free faces can set its gap. The melt's height is fixed by an assumed volume for each oxide, which the added thickness mostly repeats.", "note": "This is one small glass. Its step scatters from glass to glass by 0.6 to 1.2 V, depending on the layer, so only the mean of many is a prediction. A state's shares are as the DFT code divides it among the atoms, and another division would give other shares.", "zero_of_the_shifts": "The blank only adds HfO₂ to HfO₂, which should shift nothing, yet its vacuum step lies 0.26 ± 0.05 V from that of the stack with no layer, for an unknown cause. So the zero of these shifts is unsure by about that much, and those from the blank were mostly more negative than the measured ones. This layer's mean shift is negative from the blank and positive from the stack with no layer, so the calculation doesn't show which way it moves a threshold.", "threshold_shift_of_all_cells_V": {"mean": -0.176, "standard_error": 0.079, "cells": 125, "mean_from_the_stack_with_no_layer": 0.093}, "r2SCAN": {"vacuum_step_hafnia_less_silica_eV": -0.393, "slab_gap_eV": 3.465, "highest_filled_state_shares": {"O": 0.94, "Si": 0.0, "Hf": 0.06, "Ge": 0.0, "Sc": 0.0}, "lowest_empty_state_shares": {"O": 0.52, "Si": 0.01, "Hf": 0.21, "Ge": 0.25, "Sc": 0.01}, "threshold_shift_V": -0.061, "largest_force_left_eV_per_angstrom": 0.068, "dopants": {"Ge": {"effective_coordination_number": 3.99, "oxygen_bond_angstrom": 1.764, "share_of_its_oxygens_on_Si": 0.18, "share_of_its_oxygens_on_Hf": 0.77}, "Sc": {"effective_coordination_number": 5.49, "oxygen_bond_angstrom": 2.114, "share_of_its_oxygens_on_Si": 0.5, "share_of_its_oxygens_on_Hf": 0.75}}, "Si_O_Si_bridges": 41, "oxygens_on_one_Si": 14, "O_O_bonds": 0}, "structure_from_the_learned_potentials": {"cell_angstrom": [10.5, 10.5, 29.0], "elements": "O O Si Si Si O O O Si O O Si O O Si O Si O Si Si O O O O O Si O Si O O O O Si O Si Si O O Si O O O O Si O O O O O O Si O O Si O O O O O O Si O Si O Si Si O O O Si Si O O O O O O O Hf O O Hf O Hf O Hf Hf O Hf O Hf Hf O O Hf O O O Hf O O O O O O Hf O O Hf O O Hf O O Hf O Hf O Hf O Hf Hf Hf O Hf O Hf O O O Hf O O O O O O O O O Hf O O Hf O Ge O O O O Ge O O O O O Ge Ge O Ge O Ge O Sc O O Sc", "tags": "11100011100110011011101000011110000000100010011110101111001111101011100022111121112122111221121122212221122111211111211112212211121212112211111211111111111111111111111", "positions_angstrom": [[1.228, 4.356, 14.864], [10.382, 1.279, 9.225], [0.997, 6.504, 11.164], [5.177, 0.056, 6.817], [10.236, 8.836, 7.203], [8.065, 0.122, 8.516], [0.644, 3.286, 12.418], [1.69, 10.208, 10.252], [5.99, 2.234, 11.157], [1.141, 4.42, 7.596], [4.697, 5.555, 5.636], [1.669, 2.082, 12.118], [6.991, 9.976, 12.714], [2.021, 5.082, 5.232], [1.091, 3.98, 6.03], [9.504, 4.738, 13.561], [6.884, 8.705, 11.768], [6.965, 6.523, 6.78], [9.405, 10.491, 9.45], [4.755, 4.593, 9.425], [1.364, 6.21, 9.615], [5.476, 10.496, 8.38], [8.128, 6.71, 9.232], [4.266, 1.364, 6.418], [8.49, 2.088, 6.787], [3.159, 6.142, 5.762], [2.283, 10.496, 5.446], [5.241, 10.006, 9.875], [0.801, 0.764, 12.629], [2.005, 2.176, 10.527], [3.19, 4.513, 9.105], [9.384, 10.019, 6.407], [2.674, 8.983, 5.96], [4.204, 9.258, 6.537], [2.622, 1.268, 6.43], [8.585, 3.684, 6.443], [8.774, 4.814, 7.624], [2.877, 6.382, 7.349], [1.479, 1.079, 9.446], [6.706, 0.15, 6.21], [2.934, 7.616, 5.078], [1.292, 8.655, 6.791], [1.446, 5.699, 12.514], [8.154, 0.487, 6.938], [1.854, 2.555, 5.851], [9.136, 10.38, 11.047], [5.099, 3.333, 10.364], [3.141, 9.68, 12.558], [5.037, 5.912, 10.359], [9.471, 7.399, 7.01], [5.715, 6.038, 11.82], [7.084, 4.106, 5.852], [7.328, 5.513, 11.55], [2.621, 9.215, 11.11], [5.276, 0.824, 10.815], [5.827, 7.582, 12.314], [10.009, 3.853, 5.597], [5.543, 4.683, 8.0], [7.036, 0.66, 18.701], [9.923, 6.104, 11.117], [8.428, 6.551, 10.808], [4.981, 5.252, 13.006], [0.637, 4.583, 13.377], [2.164, 1.002, 7.99], [6.956, 6.984, 17.44], [2.068, 5.464, 8.412], [1.643, 7.951, 11.379], [3.928, 9.085, 10.14], [6.064, 2.333, 12.834], [8.352, 6.4, 7.642], [6.032, 5.204, 6.526], [10.206, 9.215, 8.783], [9.358, 3.369, 22.277], [1.852, 10.23, 21.658], [9.696, 8.862, 16.496], [8.406, 6.67, 18.154], [5.234, 9.45, 19.226], [2.045, 3.038, 17.853], [3.294, 8.63, 22.107], [6.848, 6.338, 15.954], [7.643, 4.501, 20.273], [8.43, 1.664, 17.64], [9.936, 8.714, 23.922], [5.906, 3.827, 21.074], [1.882, 1.635, 23.583], [3.063, 1.593, 21.921], [5.891, 10.183, 17.154], [4.922, 5.739, 21.074], [3.078, 0.301, 14.165], [4.112, 3.412, 22.073], [8.669, 1.451, 22.073], [0.632, 0.162, 20.01], [0.285, 8.496, 19.55], [6.793, 4.786, 22.818], [6.297, 10.39, 20.686], [10.067, 1.769, 20.497], [9.749, 7.064, 22.036], [7.195, 7.776, 23.848], [5.92, 6.65, 22.897], [2.173, 1.708, 20.09], [9.863, 10.205, 21.782], [1.487, 3.586, 21.784], [1.963, 8.681, 23.737], [6.774, 1.939, 21.179], [2.198, 7.354, 17.65], [0.609, 6.956, 23.497], [1.706, 6.845, 21.798], [9.837, 3.03, 18.354], [5.112, 7.482, 19.866], [2.42, 5.066, 20.031], [1.875, 5.061, 23.806], [1.042, 3.566, 19.768], [7.107, 8.586, 17.565], [9.741, 9.728, 14.015], [6.705, 0.809, 14.147], [4.594, 1.494, 17.601], [8.702, 5.273, 22.038], [5.732, 6.419, 18.288], [0.536, 10.409, 16.495], [2.21, 1.272, 15.852], [1.469, 6.787, 19.406], [3.006, 5.206, 22.098], [0.494, 3.418, 23.478], [4.359, 9.045, 16.776], [8.365, 8.573, 22.443], [9.878, 1.453, 23.765], [0.495, 3.696, 16.582], [10.097, 5.079, 20.319], [7.271, 3.4, 17.837], [7.362, 10.366, 22.441], [5.232, 5.365, 14.99], [9.899, 5.244, 23.818], [8.604, 1.642, 13.389], [5.379, 8.421, 21.66], [7.38, 6.898, 21.446], [3.193, 7.859, 20.149], [3.924, 6.797, 23.158], [4.29, 0.054, 22.345], [1.828, 0.128, 18.107], [7.876, 9.178, 20.296], [8.853, 4.784, 18.714], [4.949, 3.502, 19.332], [7.146, 9.469, 15.229], [0.67, 10.303, 23.371], [7.537, 2.617, 10.879], [8.465, 5.458, 14.934], [4.882, 0.428, 14.854], [10.113, 1.699, 16.215], [4.889, 3.923, 16.304], [9.2, 4.701, 16.34], [8.7, 8.715, 15.039], [7.112, 1.274, 16.158], [7.121, 4.516, 14.301], [8.293, 7.929, 11.625], [9.767, 0.128, 18.296], [3.854, 6.72, 15.392], [9.592, 0.37, 12.667], [2.822, 1.501, 17.517], [2.022, 9.216, 15.427], [5.496, 3.185, 17.751], [8.881, 7.094, 14.44], [3.064, 7.998, 16.294], [0.587, 5.145, 18.106], [8.951, 8.729, 18.685], [6.494, 9.08, 10.26], [2.936, 1.988, 13.093], [7.949, 3.467, 12.608]]}, "structure_after_r2SCAN": {"cell_angstrom": [10.5, 10.5, 29.0], "elements": "O O Si Si Si O O O Si O O Si O O Si O Si O Si Si O O O O O Si O Si O O O O Si O Si Si O O Si O O O O Si O O O O O O Si O O Si O O O O O O Si O Si O Si Si O O O Si Si O O O O O O O Hf O O Hf O Hf O Hf Hf O Hf O Hf Hf O O Hf O O O Hf O O O O O O Hf O O Hf O O Hf O O Hf O Hf O Hf O Hf Hf Hf O Hf O Hf O O O Hf O O O O O O O O O Hf O O Hf O Ge O O O O Ge O O O O O Ge Ge O Ge O Ge O Sc O O Sc", "tags": "11100011100110011011101000011110000000100010011110101111001111101011100022111121112122111221121122212221122111211111211112212211121212112211111211111111111111111111111", "positions_angstrom": [[1.28, 4.447, 14.723], [10.365, 1.315, 9.175], [0.977, 6.592, 11.096], [5.177, 0.056, 6.817], [10.236, 8.836, 7.203], [8.065, 0.122, 8.516], [0.675, 3.388, 12.294], [1.659, 10.29, 10.258], [6.0, 2.26, 11.107], [1.141, 4.42, 7.596], [4.697, 5.555, 5.636], [1.715, 2.192, 12.035], [6.999, 10.032, 12.622], [2.021, 5.082, 5.232], [1.091, 3.98, 6.03], [9.524, 4.81, 13.446], [6.88, 8.726, 11.74], [6.965, 6.523, 6.78], [9.417, 10.51, 9.426], [4.747, 4.623, 9.412], [1.375, 6.289, 9.563], [5.476, 10.496, 8.38], [8.098, 6.749, 9.205], [4.266, 1.364, 6.418], [8.49, 2.088, 6.787], [3.159, 6.142, 5.762], [2.283, 10.496, 5.446], [5.212, 10.018, 9.868], [0.851, 0.889, 12.581], [2.013, 2.262, 10.438], [3.178, 4.527, 9.122], [9.384, 10.019, 6.407], [2.674, 8.983, 5.96], [4.204, 9.258, 6.537], [2.622, 1.268, 6.43], [8.585, 3.684, 6.443], [8.774, 4.814, 7.624], [2.877, 6.382, 7.349], [1.46, 1.135, 9.419], [6.706, 0.15, 6.21], [2.934, 7.616, 5.078], [1.292, 8.655, 6.791], [1.464, 5.797, 12.426], [8.154, 0.487, 6.938], [1.854, 2.555, 5.851], [9.177, 10.406, 11.022], [5.106, 3.365, 10.337], [3.156, 9.735, 12.513], [5.032, 5.968, 10.303], [9.471, 7.399, 7.01], [5.71, 6.065, 11.764], [7.084, 4.106, 5.852], [7.32, 5.546, 11.484], [2.59, 9.279, 11.084], [5.269, 0.848, 10.79], [5.845, 7.593, 12.314], [10.009, 3.853, 5.597], [5.543, 4.683, 8.0], [7.093, 0.833, 18.584], [9.92, 6.138, 11.038], [8.421, 6.588, 10.769], [4.962, 5.254, 12.914], [0.652, 4.671, 13.264], [2.164, 1.002, 7.99], [7.002, 7.119, 17.291], [2.068, 5.464, 8.412], [1.569, 8.052, 11.333], [3.878, 9.121, 10.095], [6.094, 2.396, 12.768], [8.352, 6.4, 7.642], [6.032, 5.204, 6.526], [10.206, 9.215, 8.783], [9.446, 3.546, 22.104], [1.94, 10.407, 21.485], [9.725, 8.989, 16.394], [8.47, 6.811, 17.962], [5.272, 9.653, 19.078], [2.101, 3.186, 17.7], [3.383, 8.807, 21.934], [6.899, 6.485, 15.795], [7.728, 4.668, 20.099], [8.476, 1.803, 17.503], [10.025, 8.891, 23.748], [6.001, 4.005, 20.923], [1.971, 1.812, 23.41], [3.152, 1.771, 21.747], [5.905, 10.31, 17.074], [5.008, 5.921, 20.899], [3.118, 0.426, 14.077], [4.2, 3.589, 21.9], [8.758, 1.628, 21.899], [0.707, 0.311, 19.85], [0.342, 8.653, 19.402], [6.882, 4.963, 22.644], [6.355, 10.58, 20.552], [10.177, 1.941, 20.336], [9.837, 7.241, 21.863], [7.284, 7.954, 23.675], [6.008, 6.827, 22.723], [2.282, 1.872, 19.899], [9.951, 10.382, 21.609], [1.576, 3.763, 21.61], [2.052, 8.859, 23.564], [6.852, 2.125, 21.034], [2.206, 7.495, 17.481], [0.697, 7.133, 23.324], [1.794, 7.023, 21.625], [9.884, 3.176, 18.203], [5.205, 7.656, 19.698], [2.496, 5.235, 19.858], [1.963, 5.238, 23.633], [1.118, 3.727, 19.605], [7.124, 8.717, 17.474], [9.814, 9.815, 13.93], [6.745, 0.863, 14.061], [4.642, 1.644, 17.451], [8.791, 5.451, 21.865], [5.788, 6.53, 18.135], [0.569, 10.537, 16.37], [2.256, 1.419, 15.728], [1.527, 6.938, 19.259], [3.094, 5.384, 21.924], [0.583, 3.595, 23.304], [4.409, 9.142, 16.658], [8.453, 8.75, 22.27], [9.967, 1.63, 23.592], [0.55, 3.812, 16.442], [10.182, 5.269, 20.144], [7.308, 3.54, 17.648], [7.45, 10.544, 22.268], [5.262, 5.493, 14.876], [9.987, 5.421, 23.645], [8.643, 1.72, 13.303], [5.468, 8.599, 21.486], [7.454, 7.076, 21.264], [3.284, 8.021, 19.976], [4.013, 6.974, 22.985], [4.379, 0.231, 22.172], [1.89, 0.253, 17.964], [7.926, 9.345, 20.14], [8.934, 4.941, 18.542], [5.009, 3.639, 19.204], [7.193, 9.514, 15.099], [0.759, 10.48, 23.198], [7.545, 2.633, 10.8], [8.496, 5.562, 14.808], [4.922, 0.515, 14.759], [10.164, 1.82, 16.072], [4.902, 4.071, 16.183], [9.249, 4.808, 16.2], [8.758, 8.795, 14.93], [7.184, 1.336, 16.027], [7.146, 4.621, 14.188], [8.292, 7.963, 11.584], [9.819, 0.273, 18.162], [3.885, 6.856, 15.238], [9.654, 0.462, 12.606], [2.869, 1.64, 17.401], [2.066, 9.362, 15.302], [5.539, 3.338, 17.619], [8.997, 7.179, 14.336], [3.101, 8.129, 16.148], [0.646, 5.278, 17.945], [9.0, 8.867, 18.548], [6.443, 9.06, 10.237], [3.004, 2.097, 12.971], [7.966, 3.53, 12.515]]}, "run_times": ["melt and quench of 2 cells with the learned potential PET-MAD, 64 runs (167 atoms): 2,068 to 11,118 s each on 4 vCPUs (AMD EPYC, Intel Xeon).", "r²SCAN relaxation, 128 runs (167 atoms): 99 to 1,210 s each on 16 vCPUs (AMD EPYC, Intel Xeon).", "HSE06 single point, 4 runs (167 atoms): 429 to 736 s each on 16 vCPUs (AMD EPYC)."]}